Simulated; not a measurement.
{"formula": "InB5O8(OH)2", "space_group": "C2", "property": "orbital make-up of the electronic states", "method": {"name": "r²SCAN, with Löwdin's projections of the states", "program": "our DFT code", "known_error": "In our tests on 61 crystals, our DFT code and VASP agreed within 0.05 eV on a centre and 1 point on a share nine times in ten, but another choice of orbitals often changes a share by 10 to 60% of itself, and typically moves a centre by 0.1 eV, or by 0.3 for an early metal's d and 0.7 for a metal's p."}, "notes": ["Our DFT code projects the states on free atoms' orbitals, made orthogonal by Löwdin's method, and our own script averages over energy, so counts and shares are approximate.", "A shell's centre is the mean energy of the middle 80% of its filled states, over all its element's atoms, and its marks are the means around their 10% and 90% points. Its count includes its share of the bonds, so a formally empty shell has one too.", "What a shell has below the lowest energy that is counted, as in the 2s bands of N, O and F, is left out, so its count can be short.", "Energies are from the valence-band top, and states are counted down to −12 eV, or −17 for In 5s. A shell may have gaps between its marks, so its centre is a mean and needn't be a level. Weight in a distant band can pull a mark far out, and the centre too.", "The shares of the highest filled and the lowest empty state are means over any states that are degenerate with them. Those within 0.3 eV can differ, since a flatter band nearby can outweigh that state.", "The rest of the states lies in shells that aren't named, such as most elements' outer s, or in no orbital, as between the atoms.", "These states are calculated without spin–orbit coupling, which would split In 5p.", "The remaining notes are on the crystal's structure and ground state.", "The gap in r²SCAN is typically 20 to 30% too narrow, by our tests."], "values": {"filled_shells": {"In 5s": {"electrons_per_atom": 0.5, "centre_eV": -5.51, "lower_mark_eV": -7.6, "upper_mark_eV": -3.3}, "In 5p": {"electrons_per_atom": 0.7, "centre_eV": -3.72, "lower_mark_eV": -6.5, "upper_mark_eV": -1.9}, "H 1s": {"electrons_per_atom": 0.4, "centre_eV": -7.03, "lower_mark_eV": -8.7, "upper_mark_eV": -3.7}, "B 2p": {"electrons_per_atom": 1.1, "centre_eV": -5.72, "lower_mark_eV": -8.0, "upper_mark_eV": -2.5}, "O 2p": {"electrons_per_atom": 4.9, "centre_eV": -3.43, "lower_mark_eV": -7.8, "upper_mark_eV": -0.6}}, "shares_within_0.3_eV_of_the_valence_band_top_percent": {"O 2p": 98, "B 2p": 1, "the rest": 1}, "shares_within_0.3_eV_of_the_conduction_band_bottom_percent": {"In 5s": 58, "O 2p": 21, "B 2p": 5, "In 5p": 1, "the rest": 15}, "shares_of_the_highest_filled_state_percent": {"O 2p": 98, "the rest": 1}, "shares_of_the_lowest_empty_state_percent": {"In 5s": 54, "O 2p": 18, "H 1s": 2, "In 5p": 1, "the rest": 26}}, "structure": {"cell": {"a": 4.377, "b": 7.856, "c": 8.594, "beta": 104}, "sites": [["In", "2a", 0, 0.0009, 0], ["H", "4c", 0.2197, 0.4819, 0.4248], ["B", "2b", 0, 0.7451, 0.5], ["B", "4c", 0.0966, 0.6725, 0.2246], ["B", "4c", 0.1129, 0.343, 0.22], ["O", "4c", 0.1403, 0.646, 0.3953], ["O", "4c", 0.1831, 0.5116, 0.1558], ["O", "4c", 0.2289, 0.3207, 0.819], ["O", "4c", 0.2395, 0.7075, 0.8501], ["O", "4c", 0.2466, 0.8525, 0.6037]], "relaxed_in": "r²SCAN", "starting_structure": "a calculated one from the Materials Cloud three-dimensional crystals database, as copied in the data set Massive Atomic Diversity"}, "ground_state": {"method": "r²SCAN", "program": "our DFT code", "energy_above_hull_meV_per_atom": 0, "magnetic_order": "none"}, "run_times": {"this_property": ["Our DFT code, r²SCAN single point with density of states (18 atoms, 147 k-points, 1,575-point k-mesh for the density of states): 38 s on 16 vCPUs (AMD EPYC)."]}}